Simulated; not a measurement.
{"formula": "Ti2TaGe6", "space_group": "C222", "property": "plasma frequency and Fermi velocity", "method": {"name": "r²SCAN", "program": "The DFT code and BoltzTraP2 26.3.1", "known_error": "In our tests on 28 metals, its plasma frequencies missed the measured ones by 13% in the median and were mostly too high, most of all in the magnets Fe and FeSn, at 1.7 and 2.6 times the measured."}, "notes": ["BoltzTraP2 interpolated the bands from 260 irreducible k-points. The sums over the Fermi surface are at 300 K, without spin–orbit coupling. The plasma frequency is Drude's, unscreened. All electrons are taken to have one mean free path λ, which isn't calculated. Correlations that make electrons heavier are left out."], "values": {"plasma_frequency_eV": 4.28, "rms_fermi_velocity_1e5_m_per_s": 6.08, "resistivity_times_mean_free_path_1e-16_ohm_m2": 17.3, "lowest_plasma_frequency_eV": 4.08, "highest_plasma_frequency_eV": 4.39, "resistivity_times_mean_free_path_along_best_axis_1e-16_ohm_m2": 16.2, "resistivity_times_mean_free_path_along_worst_axis_1e-16_ohm_m2": 20.0}, "structure": {"cell": {"a": 4.932, "b": 8.524, "c": 6.775}, "sites": [["Ti", "4k", 0.25, 0.25, 0.668], ["Ta", "2a", 0, 0, 0], ["Ge", "4g", 0, 0.3334, 0], ["Ge", "8l", 0.2442, 0.4167, 0.3354]], "relaxed_in": "r²SCAN", "starting_structure": "a calculated one from the Alexandria database"}, "ground_state": {"method": "r²SCAN", "program": "dft", "energy_above_hull_meV_per_atom": 47, "magnetic_order": "none"}, "notes_on_the_results": {"notes": ["The plasma frequency is 4.39 eV along b, 4.37 along a and 4.08 along c, with a root mean square of 4.28. On their own k-mesh, these sums have 0.30 states per eV and atom at the Fermi level.", "The resistivity times λ is 16.2 × 10⁻¹⁶ Ω m² along b, 16.3 along a and 20.0 along c, with a harmonic mean of 17.3."]}, "run_times": {"this_property": ["r²SCAN single point with band energies (9 atoms, 320 k-points, bands at 111 k-points): 33 s on 4 vCPUs (AMD EPYC).", "r²SCAN single point with band energies, 2 runs (9 atoms, 320 k-points): 19 s (bands at 260 k-points) and 19 s (bands at 320 k-points) on 16 vCPUs (AMD EPYC).", "BoltzTraP2, band interpolation and Boltzmann transport, 2 runs (9 atoms, 4 bands): 8 s (111 irreducible k-points) and 8 s (260 irreducible k-points) on 4 vCPUs (AMD EPYC).", "Together these used 13 vCPU-minutes."]}}